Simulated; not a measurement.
{"formula": "Fe2Ge", "space_group": "P-3m1", "property": "magnetic moments under pressure", "method": {"name": "r²SCAN, from cells of slightly less and more volume with the shape and atoms relaxed, at 0 K", "program": "dft", "known_error": "In our tests of r²SCAN on three strongly magnetic metals, the net moment's fall with pressure was within 12% of the measured one in two of them, but three times too small in YFe₂, and in 29 crystals whose d ln m/d ln V was 1 or more, another meta-GGA found no magnetic order in half, and typically differed by a factor of two in the rest."}, "notes": ["The remaining notes are on the crystal's structure and ground state.", "r²SCAN puts the magnetic metals Cr, Fe and Co too low in energy beside many of their compounds, so one that has been made can seem unstable, most of all where that element is among its competing phases.", "r²SCAN can give a metal moments that are too large, or that the real one lacks, and can choose the wrong order."], "caution": "The crystal's structure or ground state is in some doubt; see the notes after the results.", "structure": {"cell": {"a": 4.109, "c": 5.051}, "sites": [["Fe", "1a", 0, 0, 0], ["Fe", "1b", 0, 0, 0.5], ["Fe", "2d", "1/3", "2/3", 0.2033], ["Ge", "2d", "1/3", "2/3", 0.7131]], "relaxed_in": "r²SCAN", "starting_structure": "a calculated one from the Alexandria database"}, "values": {"log_moment_slope_with_log_volume": 0.96, "hydrostatic_bulk_modulus_GPa": 141}, "ground_state": {"method": "r²SCAN", "program": "dft", "energy_above_hull_meV_per_atom": 107, "magnetic_order": "ferromagnetic"}, "notes_on_the_results": {"notes": ["With 2% less and more volume (steps of 0.02 in ln V), and the shape and atoms relaxed, in the same magnetic order, the pressure changes by +3.11 and −2.54 GPa, which is a bulk modulus of 141 GPa. Each 1% of volume changes a by 0.31% and c by 0.38%.", "The integral of the spin density's size, which is 1.76 μB per atom, changes by −1.80% when squeezed and by +2.05% when stretched, so d ln m/d ln V is 0.96. The net moment changes by −0.082 and +0.105 μB per formula unit.", "The remaining notes are on the crystal's structure and ground state.", "Another structure of this formula, one built by analogy with a form of Ni₂Ge, in space group Pnma, lies 25 meV per atom below the crystal."]}, "run_times": {"this_property": ["r²SCAN relaxation in a fixed cell, 7 runs (6 atoms, 1,152 k-points, spin-polarised): from 7 s (2 steps) to 17 s (3 steps) on 16 vCPUs (AMD EPYC), summing to 82 s."]}}